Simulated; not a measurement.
{"formula": "Nb2Rh3In", "space_group": "P4/mmm", "property": "optical response and colour of a metal", "method": {"name": "r²SCAN", "program": "dft", "known_error": "In our tests on 21 metals, its reflectance near 633 nm missed the measured one by 4 percentage points in the median, but by 19 to 28 in copper, TiN and AuAl₂, and in an earlier test by 38 in VN."}, "notes": ["The spectrum is that of independent particles, without local fields or spin–orbit coupling. The free electrons' damping isn't calculated, but taken as 0.1 eV. The transitions between bands are smeared by 0.1 eV, and their lifetimes, which would smooth peaks and dips, are left out.", "A reflectance is a flat surface's at normal incidence, and the colour is that of its mirror reflection in daylight. They and ε are means over polarisations. The film is free-standing and has that mean ε, and the sunlight is AM1.5G. The sphere is far smaller than the wavelength, and a value for a range is a mean over photon energy.", "The lowest plasmon is taken as the first energy at which ε₁ rises through zero with an ε₂ under 2, or under 5 if that zero is sharp. The strongest peak of energy loss can lie far higher. Over 8 eV ε₁ often grazes zero, so the plasmon can be many eV wide, and another zero could have counted. Its energy hasn't been tested against measurement."], "values": {"unscreened_plasma_energy_of_free_electrons_eV": 5.59, "least_unscreened_plasma_energy_over_polarisations_eV": 5.14, "polarisation_of_plasmon_and_onset": "across c", "lowest_plasmon_eV": 12.32, "interband_onset_eV": null, "reflectance_percent": {"450 nm": 55, "550 nm": 61, "633 nm": 61, "650 nm": 61}, "permittivity_at_633_nm": {"ε1": -0.13, "ε2": 32}, "interband_ε2": {"0.5 eV": 47, "0.75 eV": 42, "1 eV": 39, "1.25 eV": 28, "1.5 eV": 25, "2 eV": 31, "3 eV": 18, "5 eV": 13}, "plasmonic_quality_−ε1/ε2_at_633_nm": 0.0, "colour_CIELAB": {"L*": 82, "a*": -1, "b*": 5, "C*": 5}, "sunlight_absorbed_by_an_opaque_piece_percent": 38, "daylight_through_a_10_nm_film_percent": 16, "width_of_hyperbolic_range_eV": 0.0, "absorption_of_a_small_sphere_in_water_um2_per_um3": {"400 to 700 nm": 12, "700 to 1350 nm": 4.5}, "mean_interband_ε2_from_800_to_2500_nm": 36}, "structure": {"cell": {"a": 2.919, "c": 11.223}, "sites": [["Nb", "2g", 0, 0, 0.1677], ["Rh", "1c", 0.5, 0.5, 0], ["Rh", "2h", 0.5, 0.5, 0.3299], ["In", "1b", 0, 0, 0.5]], "relaxed_in": "r²SCAN", "starting_structure": "a calculated one from the Alexandria database"}, "ground_state": {"method": "r²SCAN", "program": "dft", "energy_above_hull_meV_per_atom": 31, "magnetic_order": "none"}, "notes_on_the_results": {"notes": ["The free electrons' plasma energy is 5.59 eV (5.8 across c and 5.1 along c). The plasmon is given for light polarised across c, where the crystal conducts best. That polarisation's ε₁ first rises through zero at 1.42 eV, but with an ε₂ of 29 that is too damped to count as a plasmon. The lowest zero that is sharp, or has little loss, is the plasmon at 12.32 eV.", "Up to 8 eV, the mean ε₂ of the transitions between bands has a local peak of 32 at 1.9 eV. For light polarised across c, the ε₂ of the transitions between bands is already over 1 at 0.3 eV, the lowest energy that is looked at, so no onset is given. A clear window, in which it stays under 1 just above the plasmon, is looked for only where the plasmon lies under 5 eV.", "At 633 nm, by axis, ε is 2.2 + 32i across c and −4.8 + 33i along c. Depending on the polarisation, it reflects 60% across c and 64% along c, a contrast of 4 points.", "The absorption of a small sphere of it in water has no strong, clear peak between 0.5 and 5 eV, but rises to 41 μm² per μm³ by 5 eV. The sphere's plasmon needs ε₁ near −3.5 and a small ε₂.", "From 2.68 eV to 3.81 eV, ε₁ is negative for one polarisation and positive for another, and that is the widest of several such stretches. But to count as hyperbolic it has to be larger in size than ε₂ in both, and no such range is 0.05 eV wide. Within that stretch it comes nearest at 3.17 eV, where ε is −4.0 + 17i across c and 3.6 + 14i along c."]}, "run_times": {"this_property": ["r²SCAN single point with independent-particle optics (6 atoms, 676 k-points, 338-point k-mesh for the optics, 102 bands, k·p interpolation between the k-points): 82 s on 4 vCPUs (AMD EPYC)."]}}